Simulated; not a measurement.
{"material": "amorphous Tm₀.₉Ta₀.₁O₁.₆ on GaN", "family": "amorphous insulators on GaN and silicon carbide", "design": {"channel": "GaN", "host": "Tm", "guest": "Ta", "share": 0.1, "nitrogen": 0}, "what": "band alignment of amorphous Tm₀.₉Ta₀.₁O₁.₆ on GaN(0001)", "method": "The line-up is the mean of 10 stacks in r²SCAN, and the insulator's edges are the median of 6 vibrating cells in dielectric-dependent PBE0. All were quenched with the learned potential PET-MAD. The channel's edges are HSE06's, with spin–orbit coupling. The code is our DFT code, but for the channel's lattice and spin–orbit shift and the permittivity, which are VASP's. The interfaces are abrupt, with no interlayer. A stack has a gap if r²SCAN gives it over 0.3 eV at its one k-point. The others are averaged in, and the barriers are unsound if they are the majority. The optical permittivity is from r²SCAN in VASP.", "check_against_measurements": {"summary": "Barriers for holes were compared with 18 photoemission values from three groups, mostly of simple oxides on GaN. A change of insulator within one group's values was 0.63 eV off, against 1.03 eV for predicting no change, but among the metal oxides alone it was hardly better than predicting no change. Barriers for electrons failed the same check (1.6 eV off, no better than no change), and oxynitrides, the interface's own dipole and the other properties are unchecked.", "properties": {"barrier for holes": {"bar": "missed, with an error in a change of 0.63 eV, where 0.5 was allowed and predicting no change gives 1.03", "least_change_taken_as_resolved": "0.65 eV"}}, "failed": {"barrier for electrons": "an error in a change of 1.63 eV, against a bar of 0.50 and 1.60 for predicting no change"}}, "known_limit": "Against 12 measured cases on GaN and SiC, ten of this method's conduction edges were within about 0.8 eV, as often high as low. MgO's was about 3 eV too low, and that of an oxide of Al and Ti 1.5 eV too high. So a change in the barrier for electrons between insulators was no better than predicting none. Where our DFT code holds a lanthanide's 4f shell in the core, it uses pslibrary's PAW files with an added f projector. That projector was set by agreement with VASP, so a repeat in VASP isn't wholly independent.", "caveats": ["The learned potential treated Tm as Lu. DFT has Tm with its 4f shell in the core, so the edges leave out any 4f levels.", "By our own rule, a cell is partly crystallised if its cations' strongest Bragg peak is over half a perfect crystal's. Glassy ones have 0.15 to 0.4 of it, and some lie between.", "The hybrid's gaps of these glasses can miss those of real films by about 2 eV either way. Silica's is 9.9 eV against a measured 8.9 (Afanas'ev and Stesmans, 2000), and MgO's barriers on GaN are 2.3 eV for holes and 0.1 for electrons, against a measured 1.2 and 2.8 (Supardan and colleagues, 2019)."], "percent_of_stacks_with_a_gap": 100.0, "channel_gap_ev": 3.154, "values": {"electron_barrier_ev": 1.487, "hole_barrier_ev": 1.161, "insulator_gap_ev": 5.802, "density_g_cm3": 8.901, "optical_permittivity": 3.773}, "standard_errors_of_sampling": {"electron_barrier_ev": 0.135, "hole_barrier_ev": 0.126, "insulator_gap_ev": 0.064, "density_g_cm3": 0.065, "optical_permittivity": 0.019}, "partly_crystallised_but_counted_with_the_rest": {"stacks": "1 of 10", "cells_of_the_glass": "1 of 6"}, "definitions": "The barrier for holes is the channel's valence edge less the insulator's, and that for electrons is the insulator's conduction edge less the channel's. By our own rule, the glass's valence edge passes over one filled level for every 20 anions, which in oxides usually puts it 0.2 to 0.7 eV under the highest, and with nitrogen can put it further. Its conduction edge passes over up to as many empty levels that are spread over fewer than ten atoms.", "run_times": ["r²SCAN and HSE06 on the channel's crystal in our DFT code (4 atoms): 11 s on 16 vCPUs (Intel Xeon).", "melt, quench and vibrations of the glass with PET-MAD, 6 runs (99 atoms): 2,076 to 2,192 s each on 4 vCPUs (AMD EPYC).", "r²SCAN relaxation of the glass in our DFT code, 6 runs (99 atoms): 139 to 626 s each on 16 vCPUs (Intel Xeon).", "levels of the glass in our DFT code, once with HSE06 and twice with dielectric-dependent PBE0, 6 runs (99 atoms): 319 to 425 s each on 16 vCPUs (Intel Xeon).", "melt and quench of the insulator on the channel with PET-MAD, 10 runs (281 atoms): 775 to 2,144 s each on 16 vCPUs (AMD EPYC, Intel Xeon).", "r²SCAN relaxation of the stack in our DFT code, 10 runs (371 atoms): 350 to 1,173 s each on 16 vCPUs (AMD EPYC, Intel Xeon)."]}